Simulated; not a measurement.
{"formula": "ScAu2Zn2", "space_group": "P2_1/m", "property": "Mössbauer parameters", "of": {"nucleus": "197Au"}, "method": {"name": "r²SCAN", "program": "dft", "known_error": "Those of linear gold(I) were 11 to 38% too small, and those of square-planar gold(III) up to 1.9 mm/s off, most of all where the measured one is near zero."}, "notes": ["Spin–orbit coupling is left out, which can move the gradients at and beside Au. In our tests it moved some heavy elements' by next to nothing, and Bi's in Bi₂Se₃ by over half.", "Where the asymmetry is near 1, the signs and Vzz's axis say little.", "The line was fitted to shifts from −1.47 to +2.45 mm/s, so one outside that range may be further off."], "structure": {"cell": {"a": 4.815, "b": 4.851, "c": 7.542, "beta": 108.32}, "sites": [["Sc", "2e", 0.1003, 0.25, 0.296], ["Au", "2e", 0.6947, 0.25, 0.4822], ["Au", "2e", 0.8924, 0.25, 0.8962], ["Zn", "2e", 0.311, 0.25, 0.7014], ["Zn", "2e", 0.481, 0.25, 0.0754]], "relaxed_in": "r²SCAN", "starting_structure": "a calculated one from the Alexandria database"}, "values": {"sites": {"Au1": {"isomer_shift_mm_per_s": null, "quadrupole_splitting_mm_per_s": 1.25, "Vzz_1e21_V_per_m2": 11.7, "asymmetry": 0.27, "Vzz_axis": "at 37° to its shortest bond (to Sc)"}, "Au2": {"isomer_shift_mm_per_s": null, "quadrupole_splitting_mm_per_s": 0.57, "Vzz_1e21_V_per_m2": 4.82, "asymmetry": 0.85, "Vzz_axis": "along b"}}}, "ground_state": {"method": "r²SCAN", "program": "dft", "energy_above_hull_meV_per_atom": 48, "magnetic_order": "none"}, "notes_on_the_results": {"notes": ["The parameters are for atoms at rest. Velocities are for the γ ray of 77.3 keV. The splitting has the sign of eQVzz, for the ground level's tabulated quadrupole moment Q of +547 mb (Stone, IAEA, INDC(NDS)-0833, 2021). A site's number counts its element's sites in the structure's order.", "At Au1 the isomer shift comes out as +4.25 mm/s.", "At Au2 the isomer shift comes out as +3.75 mm/s.", "By Löwdin's projections in the DFT code, Au1's d orbitals hold 9.65 electrons, and dxy + dx²−y² − (dxz + dyz)/2 − dz² is +0.02, with z along the axis of Vzz; Au2's d orbitals hold 9.68 electrons, and dxy + dx²−y² − (dxz + dyz)/2 − dz² is +0.01, with z along the axis of Vzz. These counts move charge from anions to cations, so they compare only between sites with like neighbours, and to about 0.03 electron. A positive imbalance makes Vzz more positive, but uneven p orbitals, which aren't counted, often outweigh it.", "The isomer shift is against a source in Pt, from the density at the nucleus by a straight line that is fitted to the measured shifts of 12 sites. It misses those by nearly a fifth of their range, so the shift isn't given as a value."]}, "run_times": {"this_property": ["r²SCAN single point with electric field gradients (10 atoms, 2,304 k-points): 83 s on 16 vCPUs (Intel Xeon).", "r²SCAN single point with electric field gradients on a coarser k-mesh as a check (10 atoms, 1,078 k-points): 2.1 min on 4 vCPUs (Intel Xeon).", "r²SCAN single point (10 atoms, 540 k-points): 23 s on 16 vCPUs (AMD EPYC).", "Together these used 37 vCPU-minutes."]}}